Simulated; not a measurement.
{"formula": "Rb2KCoH6", "space_group": "Fm-3m", "property": "refractive index and optical absorption", "method": {"name": "r²SCAN by independent particles, moved to HSE06's gap, without excitons, local fields, phonons or spin–orbit coupling", "program": "dft"}, "notes": ["The onsets share the error of HSE06's gap. In our tests on eight compounds of Cr, Fe, Co or Ni without moments, HSE06's gap was always wider than the measured one, by 0.5 to 2.3 eV, about as much as it lay above plain r²SCAN's.", "The remaining notes are on the crystal's structure and ground state.", "The gap in r²SCAN is typically 20 to 30% too narrow, by our tests."], "caution": "Some of these results are doubtful; see the notes after them.", "values": {"refractive_index_at_long_wavelengths": 1.72, "electronic_permittivity": 2.95, "refractive_index_at_589_nm": 1.75, "abbe_number": 35, "onset_of_direct_absorption_at_1_per_μm_eV": 6.0, "onset_above_band_gap_eV": 1.6, "onset_of_direct_absorption_at_10_per_μm_eV": 6.24, "direct_absorption_at_589_nm_per_μm": 0, "efficiency_of_an_ideal_solar_cell_0.5_μm_thick_by_direct_absorption_percent": 0.0}, "structure": {"cell": {"a": 8.359}, "sites": [["Rb", "8c", 0.25, 0.25, 0.25], ["K", "4a", 0, 0, 0], ["Co", "4b", 0.5, 0.5, 0.5], ["H", "24e", 0.313, 0, 0]], "relaxed_in": "r²SCAN", "starting_structure": "a calculated one from the Alexandria database"}, "ground_state": {"method": "r²SCAN", "program": "dft", "energy_above_hull_meV_per_atom": 0, "magnetic_order": "none"}, "notes_on_the_results": {"notes": ["The shift to HSE06's gap, of 1.96 eV, is probably set by d or f levels. It would then be false for the other transitions, and this spectrum far from the real one.", "Every transition is moved up by 1.96 eV, which makes the least direct gap 4.41 eV, as in HSE06. That is also its band gap, to within 0.02 eV.", "The transition across r²SCAN's least direct gap, at X, is forbidden or nearly so: its Kane energy 2|p|²/m is under 0.01 eV. The first transition at that point whose mean Kane energy is 1 eV or more lies 1.63 eV higher.", "Direct absorption that is under 1 per μm, but can still matter in a thick piece, begins at the least direct gap of 4.41 eV.", "Up to 11 eV, the mean ε₂, smoothed by 0.1 eV, has peaks of 7.5 at 7.5 eV, 2.9 at 8.7 eV, 2.7 at 9.9 eV and 2.3 at 10.6 eV.", "Spin–orbit coupling, which is left out, narrows the band gap by 0.06 eV, and may move the onsets by as much.", "If this gap lies between the filled and the empty d levels of Co, HSE06 may overstate it, since in pyrite it sets such levels over 1 eV farther apart than GW does (Zhang and Jiang, 2021, Front. Chem. 9, 747972). The onsets would then be too high, and the index too low."], "on_the_method": {"known_error": "In our test on pyrite, in which so large a shift was set by d levels, this method put the edge of absorption over 1 eV too high."}}, "run_times": {"this_property": ["HSE06 single point (10 atoms, 4×4×4 k-mesh): 6 s on 16 vCPUs (Intel Xeon).", "r²SCAN single point with independent-particle optics (10 atoms, 5×5×5 k-mesh, 62 bands, k·p interpolation between the k-points): 20 s on 4 vCPUs (AMD EPYC).", "r²SCAN single point with independent-particle optics (10 atoms, 5×5×5 k-mesh, 1 k-point for the optics, 21 empty bands): 7 s on 4 vCPUs (AMD EPYC).", "Together these used 3.4 vCPU-minutes."]}}